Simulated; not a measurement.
{"formula": "BaAgTeF", "space_group": "P4/nmm", "property": "Seebeck coefficient against doping and temperature", "of": {"carriers": "electrons"}, "method": {"name": "Boltzmann equation at a constant relaxation time, on HSE06's bands with spin–orbit coupling, as our own script fitted them to its levels and r²SCAN's", "program": "The DFT code and BoltzTraP2 26.3.1", "known_error": "In our only tests with gaps over 1 eV in r²SCAN, on three oxides and TiCoSb, whose gaps reach 2.2 eV, it fell short of all 14 measured coefficients, typically by a third. Our checks add no k-points between the lines that a note describes, so a value can occasionally be off by several times what they show, above all where many bands cross near an edge, as in a supercell."}, "notes": ["Each mass is that of one parabolic band with as many electrons and the same conductivity or Seebeck coefficient.", "The values without an axis are for grains of all orientations side by side.", "While one sign of carrier conducts, the coefficient depends on how the relaxation time changes with energy, and not on its length. The second set of values has scattering in proportion to the density of states, which in doped crystals missed measurements by more, nearly always falling short, and sometimes had the wrong sign.", "Doping only moves the Fermi level in the static crystal's bands, which is crude at 10²¹ per cm³. Phonon drag and polarons are left out, and whether the crystal can be so doped or so heated isn't calculated.", "The remaining notes are on the crystal's structure and ground state.", "r²SCAN+rVV10 puts Cu's and Ag's filled d levels too high, so such a compound's gap is typically 0.6 to 1.1 eV too narrow, and can close.", "With spin–orbit coupling a gap in r²SCAN+rVV10 is usually too narrow, so it needn't be nearer the real one than the gap without."], "caution": "Some of these results are doubtful; see the notes after them.", "values": {"net_doping_per_cm3": [1e+18, 1e+19, 1e+20, 1e+21], "seebeck_coefficient_microvolt_per_K": {"300 K": [-339, -157, -49, null], "600 K": [-435, -244, -104, null], "900 K": [-509, -316, -160, -97]}, "seebeck_coefficient_with_scattering_by_density_of_states_microvolt_per_K": {"300 K": [-290, -114, -11, null], "600 K": [-374, -184, -32, null], "900 K": [-428, -234, -65, 23]}, "seebeck_coefficient_by_axis_microvolt_per_K": {"a": {"300 K": [-337, -155, -48, null], "600 K": [-434, -242, -106, null], "900 K": [-509, -316, -163, -91]}, "c": {"300 K": [-343, -160, -52, null], "600 K": [-439, -247, -100, null], "900 K": [-509, -315, -154, -115]}}, "conductivity_over_relaxation_time_1e18_per_ohm_m_s": {"300 K": [0.09, 0.87, 7.0, null], "600 K": [0.082, 0.8, 6.7, null], "900 K": [0.072, 0.7, 6.0, 33]}, "conductivity_over_relaxation_time_by_axis_1e18_per_ohm_m_s": {"a": {"300 K": [0.098, 0.94, 7.3, null], "600 K": [0.088, 0.86, 7.1, null], "900 K": [0.077, 0.75, 6.4, 36]}, "c": {"300 K": [0.074, 0.73, 6.4, null], "600 K": [0.07, 0.69, 6.0, null], "900 K": [0.062, 0.61, 5.2, 26]}}, "fermi_level_above_the_conduction_band_bottom_eV": {"300 K": [-0.03, 0.04, 0.23, null], "600 K": [-0.13, 0.0, 0.21, null], "900 K": [-0.26, -0.07, 0.16, 0.48]}, "conductivity_mass_in_electron_masses": {"300 K": [0.31, 0.32, 0.4, null], "600 K": [0.34, 0.35, 0.42, null], "900 K": [0.39, 0.4, 0.47, 0.86]}, "seebeck_mass_in_electron_masses": {"300 K": [0.3, 0.3, 0.35, null], "600 K": [0.32, 0.32, 0.41, null], "900 K": [0.38, 0.38, 0.48, 1.2]}, "highest_power_factor_over_relaxation_time_1e10_W_per_m_K2_s": {"300 K": 2.9, "600 K": 12, "900 K": 31}, "doping_at_that_power_factor_per_cm3": {"300 K": 3e+20, "600 K": 8e+20, "900 K": 1e+21}, "seebeck_coefficient_at_that_power_factor_microvolt_per_K": {"300 K": -40, "600 K": -63, "900 K": -97}, "with_a_coefficient_of_at_least_100_microvolt_per_K": {"highest_power_factor_over_relaxation_time_1e10_W_per_m_K2_s": {"300 K": 2.2, "600 K": 7.5, "900 K": 28}, "doping_at_that_power_factor_per_cm3": {"300 K": 1e+19, "600 K": 1e+20, "900 K": 8e+20}, "seebeck_coefficient_at_that_power_factor_microvolt_per_K": {"300 K": -138, "600 K": -101, "900 K": -100}}, "gap_of_these_bands_eV": 2.27}, "structure": {"origin_choice": 2, "cell": {"a": 4.529, "c": 9.544}, "sites": [["Ag", "2a", 0.75, 0.25, 0], ["Ba", "2c", 0.25, 0.25, 0.3538], ["Te", "2c", 0.25, 0.25, 0.8129], ["F", "2b", 0.75, 0.25, 0.5]], "relaxed_in": "r²SCAN+rVV10", "starting_structure": "a calculated one from the Materials Project"}, "ground_state": {"method": "r²SCAN+rVV10", "program": "dft", "energy_above_hull_meV_per_atom": 0, "magnetic_order": "none"}, "notes_on_the_results": {"notes": ["The bands are r²SCAN's, corrected by a fit to HSE06's own levels at 44 k-points. Near the edges the fit misses a point that is left out of it by about 3 meV, on average.", "The bands have a gap of 2.27 eV, against a gap of 1.93 eV in r²SCAN with spin–orbit coupling.", "Within 0.3 eV of their bottom, the conduction bands have minima at Γ (one valley) and at Γ (one valley, 0.28 eV higher).", "The sums count the calculated bands' states within 1.2 eV of the band edges, with BoltzTraP2's limit on the Fermi function's argument (fd._FD_XMAX) set to 60. For the second set, our script finds the mean squared velocity at each energy in bins of 0.005 meV, on up to eight randomly shifted k-meshes.", "BoltzTraP2 interpolated the bands from 202 k-points that symmetry leaves distinct, and misses further points near the edges by about 1 meV. The crystal's lattice planes lie up to 9.5 Å apart, so each k-point near a band edge was put on a line of 12 across the zone, at right angles to those planes. As a check, the sums were repeated with lines of half as many, and with a Fourier series that is smoother from one line to the next, each time with other random shifts. That changes the given tables of Seebeck coefficients and conductivities by 3% or less, with a coefficient's size taken as at least 86 μV/K and at most 500.", "A null Seebeck coefficient at one doping is where the Fermi level would lie over 0.5 eV beyond the gap, which wasn't calculated.", "The highest power factor is sought among the dopings of 10¹⁷ to 10²¹ per cm³ that give the coefficient the carriers' own sign, and leave the Fermi level within 0.5 eV of the gap. At 600 and 900 K it is still rising at one of those limits. At 300, 600 and 900 K its coefficient is under 100 μV/K in size, so the carriers' own conduction of heat would leave a poor thermoelectric."]}, "run_times": {"this_property": ["r²SCAN single point, 2 runs (8 atoms): 11 s (75 k-points) and 11 s (192 k-points) on 4 vCPUs (AMD EPYC).", "r²SCAN single point with band energies, 2 runs (8 atoms, 75 k-points): 9 s (bands at 3 k-points) and 17 s (bands at 58 k-points) on 4 vCPUs (AMD EPYC).", "r²SCAN+SOC single point with band energies, 4 runs (8 atoms, 75 k-points): from 12 s (bands at 30 k-points) to 34 s (bands at 107 k-points) on 16 vCPUs, summing to 73 s.", "r²SCAN+SOC single point with band energies, 3 runs (8 atoms, 75 k-points): from 17 s (bands at 6 k-points) to 20 s (bands at 12 k-points) on 4 vCPUs (AMD EPYC), summing to 54 s.", "Gaussian-process model of a hybrid's correction to the bands, 3 runs: 1 s each on 4 vCPUs (AMD EPYC), summing to 3 s.", "HSE06+SOC single point with band energies, 2 runs (8 atoms, 18 k-points, light settings): 99 s (bands at 21 k-points) and 1.8 min (bands at 17 k-points) on 16 vCPUs (AMD EPYC).", "BoltzTraP2, band interpolation and Boltzmann transport, 3 runs (8 atoms, 6 bands): from 13 s (141 irreducible k-points) to 14 s (202 irreducible k-points) on 4 vCPUs (Intel Xeon), summing to 40 s.", "BoltzTraP2, band interpolation and search for valleys (8 atoms, 6 bands, 101 irreducible k-points): 3 s on 4 vCPUs (Intel Xeon).", "Together these used 84 vCPU-minutes."]}}